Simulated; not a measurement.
{"formula": "CaScPd2Ga2", "space_group": "P-3m1", "property": "optical response and colour of a metal", "method": {"name": "r²SCAN", "program": "dft", "known_error": "In our tests on 21 metals, its reflectance near 633 nm missed the measured one by 4 percentage points in the median, but by 19 to 28 in copper, TiN and AuAl₂, and in an earlier test by 38 in VN."}, "notes": ["The spectrum is that of independent particles, without local fields or spin–orbit coupling. The free electrons' damping isn't calculated, but taken as 0.1 eV. The transitions between bands are smeared by 0.1 eV, and their lifetimes, which would smooth peaks and dips, are left out.", "A reflectance is a flat surface's at normal incidence, and the colour is that of its mirror reflection in daylight. They and ε are means over polarisations. The film is free-standing and has that mean ε, and the sunlight is AM1.5G. The sphere is far smaller than the wavelength, and a value for a range is a mean over photon energy. The dip is the lowest clear local minimum from 390 to 750 nm, and its place is only rough.", "The lowest plasmon is taken as the first energy at which ε₁ rises through zero with an ε₂ under 2, or under 5 if that zero is sharp. The strongest peak of energy loss can lie far higher. Over 8 eV ε₁ often grazes zero, so the plasmon can be many eV wide, and another zero could have counted. Its energy hasn't been tested against measurement."], "values": {"unscreened_plasma_energy_of_free_electrons_eV": 4.9, "least_unscreened_plasma_energy_over_polarisations_eV": 3.9, "polarisation_of_plasmon_and_onset": "across c", "lowest_plasmon_eV": 12.76, "interband_onset_eV": null, "reflectance_percent": {"450 nm": 47, "550 nm": 53, "633 nm": 63, "650 nm": 63}, "permittivity_at_633_nm": {"ε1": 0.54, "ε2": 11}, "dip_in_reflectance": {"wavelength_nm": 510, "reflectance_percent": 44}, "interband_ε2": {"0.5 eV": 62, "0.75 eV": 31, "1 eV": 20, "1.25 eV": 15, "1.5 eV": 8.6, "2 eV": 12, "3 eV": 10, "5 eV": 6.2}, "colour_CIELAB": {"L*": 78, "a*": 9, "b*": 6, "C*": 11}, "sunlight_absorbed_by_an_opaque_piece_percent": 39, "daylight_through_a_10_nm_film_percent": 33, "width_of_hyperbolic_range_eV": 0.25, "absorption_of_a_small_sphere_in_water_um2_per_um3": {"400 to 700 nm": 23, "700 to 1350 nm": 6.6}, "mean_interband_ε2_from_800_to_2500_nm": 24}, "structure": {"cell": {"a": 4.397, "c": 6.985}, "sites": [["Ca", "1a", 0, 0, 0], ["Sc", "1b", 0, 0, 0.5], ["Pd", "2d", "1/3", "2/3", 0.301], ["Ga", "2d", "1/3", "2/3", 0.7077]], "relaxed_in": "r²SCAN", "starting_structure": "a calculated one from the Alexandria database"}, "ground_state": {"method": "r²SCAN", "program": "dft", "energy_above_hull_meV_per_atom": 14, "magnetic_order": "none"}, "notes_on_the_results": {"notes": ["The free electrons' plasma energy is 4.90 eV (5.3 across c and 3.9 along c). The plasmon is given for light polarised across c, where the crystal conducts best. That polarisation's ε₁ first rises through zero at 2.39 eV, but with an ε₂ of 6.3 that is too damped to count as a plasmon. The lowest zero that is sharp, or has little loss, is the plasmon at 12.76 eV. By axis, the lowest plasmons are: none under 8 eV (a zero at 2.39 eV is too damped) across c and 1.33 eV along c.", "Up to 8 eV, the mean ε₂ of the transitions between bands has local peaks of 14 at 2.2 eV and 6.7 at 4.5 eV. For light polarised across c, the ε₂ of the transitions between bands is already over 1 at 0.3 eV, the lowest energy that is looked at, so no onset is given. A clear window, in which it stays under 1 just above the plasmon, is looked for only where the plasmon lies under 5 eV.", "At 633 nm, by axis, ε is −9.7 + 7.8i across c and 21 + 18i along c. Depending on the polarisation, it reflects 70% across c and 49% along c, a contrast of 22 points by the unrounded values.", "Between 0.5 and 5 eV, a small sphere of it in water absorbs with its most prominent peak at 3.49 eV, where its cross-section for each volume is 67 μm² per μm³ and ε is −3.0 + 4.4i for the polarisation that absorbs most. The sphere's plasmon needs ε₁ near −3.5 and a small ε₂.", "From 1.74 eV to 1.99 eV the crystal is hyperbolic: ε₁ is negative for one polarisation and positive for another, and in both larger in size than ε₂. The loss matters least at 1.94 eV, where ε is −10 + 8.1i across c and 21 + 16i along c. Its lower end is set by the negative ε₁, and just beyond it ε is −12 + 13i across c. Its upper end is set by the positive ε₁, and just beyond it ε is 21 + 21i along c."]}, "run_times": {"this_property": ["r²SCAN single point with independent-particle optics (6 atoms, 700 k-points, 98 bands, k·p interpolation between the k-points): 63 s on 4 vCPUs (AMD EPYC)."]}}